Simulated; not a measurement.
{"formula": "Na6CdCl8", "space_group": "Fm-3m", "property": "doping limits", "method": {"name": "r²SCAN supercells of the charged native defects, at one k-point, corrected for their size, and set against HSE06's band edges", "program": "VASP 6.6.1, with our DFT code for the band edges and the permittivity, and pydefect 0.10.1 for the correction", "known_error": "Where two crystals' limits differed by 0.75 eV or more, the one with the lower value had reached the higher measured carrier density in 26 of 26 p-type pairs, mostly against three oxides, and 36 of 47 n-type ones, and in wide gaps the limits can be too hopeful by 0.7 eV or more."}, "notes": ["The limits are from vacancies of Na, Cd and Cl; interstitial Na, Cd and Cl; the antisites Cl on Na, Cl on Cd, Na on Cl, Cd on Cl, Cd on Na and Na on Cd. Net charges are in brackets, with any spin. With its electrons paired, each is taken at its usual charges, or, if it has none, at growing charges of both signs, up to one that is too great for it, and beyond 4 only as far as its ions' full charges lead. Unpaired electrons are tried where one of those states has a level for them. A listed state needn't be the defect's stable one anywhere in the gap, and at a high charge may include carriers that the host traps beside it. The supercell has 60 atoms, and its images lie 11.2 Å apart. There, at one mean-value k-point, away from Γ, VASP relaxed 83 defect structures with PBEsol, and then, with r²SCAN, each defect's best at each charge that it held. A relaxation stops, often at its first step in the second functional, once it is predicted to gain under 4 meV more in the first or 8 meV in the second, and that gain is counted. One that runs out of steps may have up to 50 meV left. The size correction (after Kumagai and Oba) uses a static permittivity of 5.4.", "A limit is the Fermi level at which the first of these native defects costs nothing, and says nothing of whether a dopant dissolves or is shallow. The growth may be as rich in Cl as the element is at 0 K, and isn't limited by the hot gas.", "The remaining notes are on the crystal's structure and ground state.", "The gap of a halide in r²SCAN is typically 25 to 35% too narrow, by our tests."], "caution": "Some of these results are doubtful; see the notes after them.", "structure": {"cell": {"a": 11.217}, "sites": [["Na", "24d", 0, 0.25, 0.25], ["Cd", "4a", 0, 0, 0], ["Cl", "8c", 0.25, 0.25, 0.25], ["Cl", "24e", 0.2361, 0, 0]], "relaxed_in": "r²SCAN", "starting_structure": "a calculated one from the Materials Project"}, "values": {"host_band_gap_eV": 5.6, "p_type_limit_above_valence_band_eV": 1.07, "n_type_limit_below_conduction_band_eV": 1.39, "growth_for_these_limits": "the best for each doping", "are_only_lower_bounds": true}, "ground_state": {"method": "r²SCAN", "program": "our DFT code", "energy_above_hull_meV_per_atom": 0, "magnetic_order": "none"}, "notes_on_the_results": {"notes": ["Aligned by the mean electrostatic potential, HSE06's valence-band top lies 0.55 eV below r²SCAN's, and its conduction-band bottom 0.19 eV above r²SCAN's, whose gap is 4.86 eV with the supercell's settings. The chemical potentials are bounded by the crystal's competing phases, calculated in our DFT code with r²SCAN at 0 K. Any lower form of its own formula is ignored.", "p-type limit: 1.07 eV, counted from the valence-band top into the gap. With the Fermi level there, interstitial Na (+) costs nothing. This is in the growth that favours p-type doping most, with chemical potentials, counted from the elements at 0 K, of −4.21 eV for Na, −4.13 eV for Cd and 0.00 eV for Cl, in equilibrium with Cl₂ and solid CdCl₂ from the Materials Project.", "In that growth, with the Fermi level at the valence-band top, the formation energies, in the order in which the donors would pin it, are −1.07 eV for interstitial Na (+), −0.93 eV for Cd on Na (+), −1.20 eV for interstitial Cd (2+), −0.24 eV for Na on Cl (2+), −0.03 eV for the Cl vacancy (+), 0.26 eV for Cd on Cl (3+), 0.09 eV for interstitial Cl (+), 0.89 eV for Cl on Na (2+, spin 1), 0.76 eV for Cl on Na (+, spin 1/2), 0.90 eV for Cl on Cd (+, spin 1), 2.63 eV for Cd on Cl (2+, spin 1/2), 2.22 eV for interstitial Cd (+, spin 1/2), 3.20 eV for Na on Cl (+, spin 1/2) and 4.71 eV for Cd on Cl (+). Where a defect costs more at a greater charge, by these energies it never takes that charge with the Fermi level in the gap. For a lower form of Cd on Cl (3+) there is only a rough estimate from PBEsol, by which it would pin the Fermi level later. Interstitial Na (+) has 6 Cl at 2.82 Å.", "n-type limit: 1.39 eV, counted from the conduction-band bottom into the gap. With the Fermi level there, the Na vacancy (−) and Na on Cd (−) cost nothing. This is in the growth that favours n-type doping most, with chemical potentials, counted from the elements at 0 K, of −2.10 eV for Na, 0.00 eV for Cd and −2.10 eV for Cl, in equilibrium with elemental Cd.", "In that growth, with the Fermi level at the conduction-band bottom, the formation energies, in the order in which the acceptors would pin it, are −1.39 eV for the Na vacancy (−), −1.39 eV for Na on Cd (−), −1.73 eV for the Cd vacancy (2−), −0.62 eV for Cl on Cd (3−), −0.15 eV for Cl on Na (2−), 0.32 eV for interstitial Cl (−), 0.42 eV for the Cl vacancy (−), 1.14 eV for Cl on Cd (2−, spin 1/2), 5.25 eV for Cd on Cl (4−, spin 1/2), 3.97 eV for Cd on Cl (3−), 4.25 eV for Na on Cl (3−, spin 1/2), 5.91 eV for Na on Cl (4−), 1.60 eV for Cd on Cl (−), 1.89 eV for Cl on Na (−, spin 1/2), 2.08 eV for the Cd vacancy (−, spin 1/2), 6.09 eV for Na on Cl (2−) and 3.89 eV for Cl on Cd (−). Where a defect costs more at a greater charge, by these energies it never takes that charge with the Fermi level in the gap. Around the Na vacancy (−), its 6 nearest Cl (at first 2.81 Å away) move about 0.1 Å outwards.", "HSE06 often falls short in a gap this wide. DD-RSH-CAM, a hybrid whose exact exchange follows the crystal's screening in r²SCAN, puts the band edges 8.1 eV apart, by our DFT code and without spin–orbit coupling. With its edges in place of HSE06's, the same defects would give a p-type limit of 2.67 eV and an n-type limit of 2.28 eV. That can't be trusted across so large a difference, but the limits from HSE06 are probably too hopeful.", "Cl on Na (4+), Cl on Na (3+), Cl on Cd (3+), Cl on Cd (2+), Na on Cl (4+) and Na on Cl (3+) are left out, since each doesn't hold that charge here, and takes electrons from the valence band or from distant atoms. Cl on Na (4−), Na on Cl (−) and Cd on Cl (2−) are left out, since each doesn't hold that charge here, and gives electrons to the conduction band or to distant atoms. Whether a defect holds a charge was tested only in PBEsol or r²SCAN, so a state that is left out might be held with the Fermi level between r²SCAN's band edge and HSE06's."]}, "run_times": {"this_property": ["Our DFT code, r²SCAN single point (15 atoms, 3×3×3 k-mesh): 8 s on 4 vCPUs (AMD EPYC).", "Our DFT code, HSE06 single point (15 atoms, 16 k-points): 18 s on 16 vCPUs (AMD EPYC).", "Our DFT code, r²SCAN single point with band energies (15 atoms, 4×4×4 k-mesh, bands at 4 k-points): 8 s on 4 vCPUs (AMD EPYC).", "Our DFT code, r²SCAN DFPT Γ-point phonons, permittivity and Born charges with their ground state (15 atoms, 3×3×3 k-mesh, further k-points of its own for the field's response): 25 s on 16 vCPUs (AMD EPYC).", "pydefect, finite-size charge corrections, 116 runs: 2 to 4 s each on 4 vCPUs, summing to 5.0 min.", "Our DFT code, r²SCAN DFPT permittivity and Born charges with their ground state (15 atoms, 3×3×3 k-mesh, further k-points of its own for the field's response): 25 s on 4 vCPUs (AMD EPYC).", "Our DFT code, RPA@r²SCAN dielectric matrix at one q-point with its ground state (15 atoms, 1 k-point, 1,472 empty bands, 150 eV screening cutoff): 18 s on 16 vCPUs (AMD EPYC).", "Our DFT code, DD-RSH-CAM single point (15 atoms, 16 k-points): 18 s on 16 vCPUs (Intel Xeon).", "Its runs, timed or not, include those on the perfect crystal, and any on an element, but not those behind its hull of competing phases."]}}